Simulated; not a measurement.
{"formula": "MgPt7Ge2", "space_group": "I4/mmm", "property": "optical response and colour of a metal", "method": {"name": "r²SCAN", "program": "dft", "known_error": "In our tests on 21 metals, its reflectance near 633 nm missed the measured one by 4 percentage points in the median, but by 19 to 28 in copper, TiN and AuAl₂, and in an earlier test by 38 in VN."}, "notes": ["The spectrum is that of independent particles, without local fields or spin–orbit coupling. The free electrons' damping isn't calculated, but taken as 0.1 eV. The transitions between bands are smeared by 0.1 eV, and their lifetimes, which would smooth peaks and dips, are left out.", "A reflectance is a flat surface's at normal incidence, and the colour is that of its mirror reflection in daylight. They and ε are means over polarisations. The film is free-standing and has that mean ε, and the sunlight is AM1.5G. The sphere is far smaller than the wavelength, and a value for a range is a mean over photon energy.", "The lowest plasmon is taken as the first energy at which ε₁ rises through zero with an ε₂ under 2, or under 5 if that zero is sharp. The strongest peak of energy loss can lie far higher. Over 8 eV ε₁ often grazes zero, so the plasmon can be many eV wide, and another zero could have counted. Its energy hasn't been tested against measurement."], "values": {"unscreened_plasma_energy_of_free_electrons_eV": 3.91, "least_unscreened_plasma_energy_over_polarisations_eV": 3.72, "polarisation_of_plasmon_and_onset": "none, as they are those of the mean ε", "lowest_plasmon_eV": 17.86, "interband_onset_eV": null, "reflectance_percent": {"450 nm": 60, "550 nm": 62, "633 nm": 62, "650 nm": 62}, "permittivity_at_633_nm": {"ε1": -5.1, "ε2": 25}, "interband_ε2": {"0.5 eV": 100, "0.75 eV": 50, "1 eV": 36, "1.25 eV": 48, "1.5 eV": 35, "2 eV": 25, "3 eV": 13, "5 eV": 6.3}, "plasmonic_quality_−ε1/ε2_at_633_nm": 0.2, "colour_CIELAB": {"L*": 83, "a*": -1, "b*": 2, "C*": 2}, "sunlight_absorbed_by_an_opaque_piece_percent": 36, "daylight_through_a_10_nm_film_percent": 18, "width_of_hyperbolic_range_eV": 0.0, "absorption_of_a_small_sphere_in_water_um2_per_um3": {"400 to 700 nm": 14, "700 to 1350 nm": 3.9}, "mean_interband_ε2_from_800_to_2500_nm": 50}, "structure": {"cell": {"a": 4.008, "c": 19.96}, "sites": [["Mg", "2a", 0, 0, 0], ["Pt", "2b", 0, 0, 0.5], ["Pt", "4d", 0, 0.5, 0.25], ["Pt", "8g", 0, 0.5, 0.0986], ["Ge", "4e", 0, 0, 0.3271]], "relaxed_in": "r²SCAN", "starting_structure": "a calculated one from the Alexandria database"}, "ground_state": {"method": "r²SCAN", "program": "dft", "energy_above_hull_meV_per_atom": 0, "magnetic_order": "none"}, "notes_on_the_results": {"notes": ["The free electrons' plasma energy is 3.91 eV (4.0 across c and 3.7 along c). The mean ε₁ first rises through zero at 0.98 eV, but with an ε₂ of 39 that is too damped to count as a plasmon. The lowest zero that is sharp, or has little loss, is the plasmon at 17.86 eV.", "Up to 8 eV, the mean ε₂ of the transitions between bands has a local peak of 102 at 0.5 eV. It is already over 1 at 0.3 eV, the lowest energy that is looked at, so no onset is given. A clear window, in which it stays under 1 just above the plasmon, is looked for only where the plasmon lies under 5 eV.", "At 633 nm, depending on the polarisation, it reflects 59% across c and 68% along c, a contrast of 10 points by the unrounded values.", "The absorption of a small sphere of it in water has no strong, clear peak between 0.5 and 5 eV, but rises to 69 μm² per μm³ by 5 eV. The sphere's plasmon needs ε₁ near −3.5 and a small ε₂.", "From 4.89 eV to 5.65 eV, ε₁ is negative for one polarisation and positive for another, and that is the widest of several such stretches. But to count as hyperbolic it has to be larger in size than ε₂ in both, and no such range is 0.05 eV wide. Within that stretch it comes nearest at 5.06 eV, where ε is −1.0 + 6.4i across c and 0.90 + 5.9i along c."]}, "run_times": {"this_property": ["r²SCAN single point with independent-particle optics (10 atoms, 512 k-points, 84 empty bands, k·p interpolation between the k-points): 43 min on 4 vCPUs (Intel Xeon 6975P-C)."]}}